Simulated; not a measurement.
{"formula": "Ce3Al", "space_group": "P6_3/mmc", "property": "sound speeds, the Debye temperature, and rough estimates of the thermal conductivity", "method": {"name": "Christoffel's equation for sound, starting from the crystal as relaxed in rev-vdW-DF2", "program": "VASP 6.6.1", "in_general": "The elastic constants, from strained cells in the ground state's own method, give the speeds and the Debye temperature. Cahill's model gives the conductivity of a glass, and Slack's formula a rough one for the crystal, with no scattering calculated and the anharmonicity guessed from Poisson's ratio. In our test on 51 measured crystals, with r²SCAN's elastic constants, Slack's was typically off by a factor of 2.6, either way. The ground state's own program gives the stresses. Our own scripts fit the elastic constants to them, and apply the published formulas."}, "structure": {"cell": {"a": 6.686, "c": 5.188}, "sites": [["Ce", "6h", 0.8195, 0.639, 0.25], ["Al", "2c", "1/3", "2/3", 0.25]], "relaxed_in": "rev-vdW-DF2", "starting_structure": "a measured one from the Crystallography Open Database"}, "values": {"longitudinal_sound_speed_of_a_polycrystal_in_km/s": null, "shear_sound_speed_of_a_polycrystal_in_km/s": null, "Debye_mean_of_the_sound_speeds_in_km/s": null, "highest_sound_speed_in_any_direction_in_km/s": null, "lowest_sound_speed_in_any_direction_in_km/s": null, "acoustic_impedance_of_a_polycrystal_in_MRayl": null, "Debye_temperature_from_the_elastic_constants_in_K": null, "least_lattice_thermal_conductivity_at_300_K_by_Cahill's_model_in_W/(m_K)": null, "lattice_thermal_conductivity_at_300_K_by_Slack's_formula_in_W/(m_K)": null}, "notes_on_the_results": {"notes": ["Sound, from the elastic constants by VASP's rev-vdW-DF2: not settled, since a strained cell's calculation failed."]}, "run_times": {"this_calculation": ["The learned potential PET-OMat, finite-difference Hessian to precondition DFT's relaxation, 3 runs (8 atoms): 8 s each on 4 vCPUs (AMD EPYC), summing to 24 s.", "VASP, rev-vdW-DF2 relaxation in a fixed cell for the elastic constants, 2 runs (8 atoms, 1,300 k-points, spin-polarised, 3 steps): 16 min each on 16 vCPUs.", "VASP, rev-vdW-DF2 relaxation in a fixed cell for the elastic constants, unfinished (8 atoms, 1,300 k-points, spin-polarised): 6.0 h on 16 vCPUs (AMD EPYC).", "Together these used 105 vCPU-hours."]}}